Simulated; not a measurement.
{"formula": "Ce3WN6", "space_group": "Cmc2_1", "property": "electric field gradients and quadrupole couplings", "method": {"name": "r²SCAN", "program": "dft", "known_error": "In our tests on 74 crystals, 83 quadrupole couplings of various elements lay typically 10% from the measured ones, and within 25% four times in five, though small ones can be far off."}, "notes": ["The gradients are for atoms at rest. Vzz is the tensor's principal value of largest size. A coupling is the size of eQVzz/h, for the isotope's tabulated quadrupole moment Q (Stone, IAEA, INDC(NDS)-0833, 2021). A site's number counts its element's sites in the structure's order.", "Spin–orbit coupling is left out, which can move the gradients at and beside Ce and W. In our tests it moved some heavy elements' by next to nothing, and Bi's in Bi₂Se₃ by over half.", "We haven't compared a gradient at W with measurement, so the known error doesn't cover it.", "The remaining notes are on the crystal's structure and ground state.", "The gap in r²SCAN is typically 20 to 30% too narrow, by our tests."], "caution": "Some of these results are doubtful; see the notes after them.", "structure": {"cell": {"a": 9.188, "b": 11.678, "c": 5.597}, "sites": [["Ce", "4a", 0, 0.1023, 0], ["Ce", "8b", 0.1989, 0.3967, 0.0263], ["W", "4a", 0, 0.3038, 0.5681], ["N", "4a", 0, 0.2897, 0.2293], ["N", "4a", 0, 0.45, 0.6928], ["N", "8b", 0.1539, 0.2378, 0.7299], ["N", "8b", 0.1597, 0.0099, 0.2713]], "relaxed_in": "r²SCAN", "starting_structure": "a calculated one from the Alexandria database"}, "values": {"sites": {"Ce1": {"Vzz_1e21_V_per_m2": 3.18, "asymmetry": 0.88}, "Ce2": {"Vzz_1e21_V_per_m2": -14.1, "asymmetry": 0.92}, "W": {"Vzz_1e21_V_per_m2": -34.8, "asymmetry": 0.21}, "N1": {"Vzz_1e21_V_per_m2": -1.55, "asymmetry": 0.25, "Vzz_axis": "towards a neighbouring W", "isotope": "14N", "quadrupole_coupling_size_MHz": 0.765, "highest_NQR_line_MHz": 0.622}, "N2": {"Vzz_1e21_V_per_m2": -2.5, "asymmetry": 0.11, "Vzz_axis": "towards a neighbouring W", "isotope": "14N", "quadrupole_coupling_size_MHz": 1.24, "highest_NQR_line_MHz": 0.962}, "N3": {"Vzz_1e21_V_per_m2": -1.88, "asymmetry": 0.5, "Vzz_axis": "at 21° to its shortest bond (to W)", "isotope": "14N", "quadrupole_coupling_size_MHz": 0.931, "highest_NQR_line_MHz": 0.814}, "N4": {"Vzz_1e21_V_per_m2": 0.51, "asymmetry": 0.44, "Vzz_axis": "at 87° to its shortest bond (to Ce)", "isotope": "14N", "quadrupole_coupling_size_MHz": 0.252, "highest_NQR_line_MHz": 0.217}}}, "ground_state": {"method": "r²SCAN", "program": "dft", "energy_above_hull_meV_per_atom": 0, "magnetic_order": "none"}, "notes_on_the_results": {"notes": ["By Löwdin's projections, N1's p orbital along the axis of Vzz holds 1.38 electrons, and the two across it 1.37 each on average; N2's p orbital along the axis of Vzz holds 1.37 electrons, and the two across it 1.34 each on average; N3's p orbital along the axis of Vzz holds 1.36 electrons, and the two across it 1.34 each on average. These counts move charge from anions to cations, so they compare only between sites with like neighbours, and to about 0.03 electron. In our tests an imbalance of under 0.2 electron followed the gradient poorly.", "Where the asymmetry is near 1, Vzz's sign and axis say little."]}, "run_times": {"this_property": ["r²SCAN single point with electric field gradients (20 atoms, 120 k-points): 2.5 min on 4 vCPUs (Intel Xeon).", "r²SCAN single point (20 atoms, 120 k-points): 2.0 min on 4 vCPUs (Intel Xeon).", "Together these used 18 vCPU-minutes."]}}